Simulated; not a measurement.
{"formula": "SrCa5P4", "space_group": "C2/m", "property": "Bader charges", "method": {"name": "r²SCAN+rVV10, with Bader's analysis of the density", "program": "our DFT code", "known_error": "In our tests on over 100 crystals, our DFT code's and VASP's mean charges of an element differed by 0.01 e in the median, and by about 0.3 e at most, in perchlorates, where our DFT code's match a calculation with all the electrons."}, "notes": ["Sites are numbered by element in the order of the structure's list, and are given only where an element's atoms differ by 0.05 e or more.", "A Bader charge is not an oxidation state: in a salt it's usually smaller, and in an alloy it also counts how the atoms share the space.", "Our own script averages the atoms' charges, and gives any maximum of the density on a bond between two like atoms of a non-metal or metalloid to those atoms."], "caution": "The crystal's structure or ground state is in some doubt; see the notes after the results.", "values": {"mean_charges_e": {"Sr": 1.4, "Ca": 1.4, "P": -2.1}, "charges_of_unlike_sites_e": {"P1": -2.15, "P2": -2.05}, "mean_basin_volumes_Å3": {"Sr": 19.9, "Ca": 15.6, "P": 43.5}}, "structure": {"cell": {"a": 16.436, "b": 4.583, "c": 7.246, "beta": 95.22}, "sites": [["Sr", "2a", 0, 0, 0], ["Ca", "2c", 0, 0, 0.5], ["Ca", "4i", 0.3286, 0, 0.0065], ["Ca", "4i", 0.341, 0, 0.5245], ["P", "4i", 0.1909, 0, 0.2435], ["P", "4i", 0.463, 0, 0.2608]], "relaxed_in": "r²SCAN+rVV10", "starting_structure": "a calculated one from the Alexandria database"}, "ground_state": {"method": "r²SCAN+rVV10", "program": "our DFT code", "energy_above_hull_meV_per_atom": 85, "magnetic_order": "none"}, "notes_on_the_results": {"notes": ["The remaining notes are on the crystal's structure and ground state.", "At its size, the gap in r²SCAN+rVV10 is typically 20 to 40% too narrow, by our tests, and can be under half the real one."]}, "run_times": {"this_property": ["Our DFT code, r²SCAN+rVV10 single point with Bader charges (10 atoms, 162 k-points): 10 s on 16 vCPUs (AMD EPYC)."]}}